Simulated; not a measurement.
{"formula": "MgCrVS4", "space_group": "Imma", "property": "lattice thermal conductivity", "of": {"temperature_K": 300}, "method": {"name": "the phonons' Boltzmann equation with three-phonon, four-phonon and isotope scattering but none by spins, and wave-like tunnelling between branches, on forces from r²SCAN", "program": "The DFT code, phono3py 4.13 and FourPhonon 1.3, with our own scripts for the force constants", "known_error": "Our test against measurement left out runs that failed such a check."}, "notes": ["The crystal is taken as perfectly ordered, and any mixing of its elements on one kind of site, as in a solid solution, would usually lower the conductivity, and greatly if their masses differ widely.", "An element's sites are numbered in the order in which the structure lists them.", "Wavevectors q are in the reciprocal axes of the conventional cell.", "The remaining notes are on the crystal's structure and ground state.", "r²SCAN can choose the wrong magnetic order, or give one to a crystal that really has none."], "caution": "Some of these results are doubtful; see the notes after them.", "values": {"conductivity_W_per_m_K": null}, "structure": {"cell": {"a": 7.116, "b": 7.211, "c": 10.395}, "sites": [["Mg", "4e", 0, 0.25, 0.6254], ["Cr", "4a", 0, 0, 0], ["V", "4c", 0.25, 0.25, 0.25], ["S", "8h", 0, 0.0186, 0.2335], ["S", "8i", 0.2272, 0.25, 0.0131]], "relaxed_in": "r²SCAN", "starting_structure": "a calculated one from the Alexandria database"}, "ground_state": {"method": "r²SCAN", "program": "dft", "energy_above_hull_meV_per_atom": 31, "magnetic_order": "ferromagnetic"}, "notes_on_the_results": {"notes": ["The conductivity isn't settled, since the fitted force constants miss the cubic forces by 27.1%, where the limit is 25%. That is a failure of the fit, which in a magnet or a metal can come of the electrons changing their state as the atoms move.", "The solution itself came to 5.74 W/(m K), as a mean over directions. That and the figures below may be far off, and count as no values. The force constants were fitted to the forces in 50 randomly displaced supercells, without the long-range forces of Born charges, for which the crystal's gap in r²SCAN is too narrow.", "By direction, the solution came to 4.83 W/(m K) along a, 6.57 along b and 5.82 along c.", "The forces are those of the ferromagnetic state that was calculated, at 0 K. Its spins then have less symmetry than the crystal, so the fit averages the force constants over their domains, and misses the harmonic forces by 5.8%. Heat that the spins carry is left out, and so is their scattering of phonons. That scattering would lower the lattice's part, above all where the spins are disordered. In our test at 300 K, MnF₂, MnO and MnTe, and NiO and Fe₂O₃ with a U, came out at 0.7 to 1.4 times their measured conductivities, but Cr₂O₃ at 3.4 times.", "The heat capacity is 1.92 MJ/(m³ K). In displacements as large as classical thermal motion's, the cubic forces are 19% of the harmonic ones. The strongest bonds set that figure, which says little of a loosely held atom. Over all the modes, most of which carry little heat, the phonons' widths are on average 1.4% of their frequencies. Four-phonon collisions make 6% of the scattering of those that carry the heat.", "Half of the heat is carried by phonons below 56 cm⁻¹, and nine tenths below 170, in a spectrum that reaches 402 and whose widest gap runs from 323 to 346. Half is carried by free paths of over 50 nm, in modes that hold 0.66% of the heat capacity. Half is carried by phonons that are faster than 3.1 km/s, and half by those that live longer than 15 ps. These medians follow whichever modes still carry the heat, so more scattering can raise them.", "By frequency, 42% of the heat is carried below 50 cm⁻¹, and from there, in steps of 25 cm⁻¹, the shares are 24, 12, 5, 4, 3, 2, 2 and 2%, with 4% above 250. By branch, counted from the lowest at each wavevector, the first 6 carry 21, 27, 30, 3, 2 and 1%, and the other 36 together 16%.", "These are the 8 modes with the largest shares of the heat on this mesh of 630 wavevectors, each with its number of equivalent wavevectors, its frequency, speed and lifetime, and their joint share: branch 3 at q = (0, 1/7, 0), ×2, 43 cm⁻¹, 6.4 km/s, 74 ps, 5.6%; branch 3 at q = (1/9, 1/7, 0), ×4, 48 cm⁻¹, 5.8 km/s, 35 ps, 3.4%; branch 3 at q = (1/9, 0, 1/5), ×4, 53 cm⁻¹, 6.2 km/s, 28 ps, 3.1%; branch 3 at q = (1/9, 0, 0), ×2, 32 cm⁻¹, 6.0 km/s, 63 ps, 3.0%; branch 3 at q = (1/9, 1/7, 1/5), ×8, 65 cm⁻¹, 5.8 km/s, 16 ps, 2.7%; branch 2 at q = (1/9, 1/7, 1/5), ×8, 38 cm⁻¹, 3.5 km/s, 37 ps, 2.3%; branch 3 at q = (0, 0, 1/5), ×2, 39 cm⁻¹, 6.0 km/s, 36 ps, 2.3%; branch 1 at q = (1/9, 1/7, 0), ×4, 30 cm⁻¹, 3.7 km/s, 55 ps, 2.2%. The modes nearest Γ also stand for the longer waves that the mesh misses, so their shares, and those of the lowest frequencies, depend on the mesh.", "It would be 6% higher without four-phonon scattering, 1% higher with one isotope of each element, and the same by relaxation times. Tunnelling between modes gives 5% of it, or 0.31 W/(m K), which is left out of the shares of the heat above. Our own correction for the longest sound waves, which phono3py's mesh samples poorly, gives 14% of the conductivity. In grains of 100 nm, whose walls scatter every phonon, it is 3.59 W/(m K), or 63% as much. That includes 0.31 W/(m K) of tunnelling, which was calculated again with the walls' scattering added to the modes' widths. Of the heat in those grains, tunnelling aside, half is carried below 73 cm⁻¹ and nine tenths below 219, and the lowest three branches carry 65%. With tunnelling, the conductivity within such a grain is 3.11 W/(m K) along a, 3.99 along b and 3.67 along c. Tunnelling isn't calculated again for the mean values without four-phonon scattering and with one isotope of each element, but is held at 0.31 W/(m K).", "By the fitted force constants, the lowest optical mode at Γ is 89 cm⁻¹, with 49% of its kinetic energy on V, 29% on S (22% on S1) and 14% on Mg; and the lowest mode of the waves that double the cell, at q = (1/2, 0, 1/2), is 64 cm⁻¹, moving the atoms mostly along b, with 51% of its kinetic energy on S (34% on S2 and 17% on S1), 29% on Cr and 15% on V. A mode can be low because its atoms are heavy, so these shares needn't show which atom is held most loosely.", "In its harmonic spectrum, by frozen waves, a mode at Γ or on the zone's boundary is too soft, beside the calculation's noise, to be sure of its frequency or that it's real.", "The remaining notes are on the crystal's structure and ground state.", "The crystal's relaxation began in space group Imm2 with 14 atoms in the primitive cell, and ended within 0.03 Å of the higher symmetry of space group Imma.", "A distortion to a lower symmetry strains the crystal by up to 0.5%, which is averaged out in the structure that is given.", "Calculated moments can open a gap as narrow as this crystal's in one that is really a metal, as r²SCAN's do in TaSe₂, though a real gap may also be wider."]}, "run_times": {"this_property": ["Drawing of randomly displaced supercells: 3 s on 4 vCPUs (Intel Xeon).", "r²SCAN single point, 54 runs (spin-polarised): from 1.7 min (84 atoms, 2×2×2 k-mesh) to 26 min (140 atoms, 30 k-points) on 16 vCPUs, summing to 7.9 h.", "phono3py and FourPhonon, phonon Boltzmann transport with three-phonon scattering and randomly sampled four-phonon processes, after a fit of force constants to given forces (14 atoms, 630 three-phonon q-points): 5.5 min on 16 vCPUs (AMD EPYC).", "Together these used 128 vCPU-hours."]}}